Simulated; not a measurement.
{"material": "amorphous Ge₂₇In₁₈Se₅₅", "family": "selector and phase-change alloys", "design": {"base": "Se", "second": "In", "second_percent": 18, "third": "Ge", "third_percent": 27, "fourth": null, "fourth_percent": 0}, "nominal_atomic_percent": {"Ge": 27.0, "In": 18.0, "Se": 55.0}, "method": "One cell of this glass, which learned potentials quenched from the melt and DFT then relaxed. One cell's values scatter about the glass's. The melts were cooled under a load, which was chosen to bring six trial glasses near their measured densities. So fast a quench leaves more disorder than a real glass has, and the composition may really crystallise or unmix. VASP then calculated the cells in r²SCAN+rVV10 at one k-point, without spin. A cell counts as relaxed if no force is over 0.15 eV/Å. A learned potential proposes how the ions follow a strain or a field, and directions in which it slides are pinned. That can leave one cell's modulus a fifth too high. The moduli are Voigt's averages, an upper bound. Neighbours are counted within 0.4 Å of the sum of their covalent radii but not across four-membered rings, and their means are over the atoms. The mean bond length averages each kind of bond's median. The formation energy is from the elements' crystals and molecules, whose runs had their own cutoff and k-meshes, with no correction. The electrons' responses are plain r²SCAN's. The spectrum is of independent electrons on a finer mesh, with the empty bands raised by HSE06's shift. Tauc's line is fitted where α is 100,000 to 400,000 per cm. The index is at 1550 nm, from that spectrum alone. The index leaves out the defects' absorption, below the Tauc gap or under 0.25 eV in r²SCAN. A nearly gapless cell's index can be a fifth from the others'.", "check_against_measurements": {"summary": "Against measurements on chalcogenide films and glasses, this method's mean error, and its root-mean-square error in a change, were: density 3% low and 4% (32 cases, and 1 with no value); Young's modulus 14% low and 20% (32 cases); index 7% high and 11% (18 cases); dielectric constant κ 4% high and 24% (8 cases, and 2 with no value); Tauc gap 22% low and 29% (27 cases). Over amorphous materials of all sorts, they were 1% high and 2% for 50 bond lengths, and 1% high and 13% for 53 coordination numbers. Between like materials the Tauc gap did no better than predicting no change. There were too few cases to judge dielectric constant κ. No formation energy or thermal conductivity was compared.", "properties": {"density": {"bar": "met", "least_change_taken_as_resolved": "10%"}, "Young's modulus": {"bar": "missed, with an error in a change of 20%, against a bar of 13% and 44% for predicting no change", "least_change_taken_as_resolved": "22%"}, "refractive index": {"bar": "missed, with an error in a change of 11%, against a bar of 3.5% and 22% for predicting no change", "least_change_taken_as_resolved": "13%"}, "mean bond length": {"bar": "missed, with an error in a change of 2.7% among films, against a bar of 2% and 22% for predicting no change", "least_change_taken_as_resolved": "4%"}, "mean coordination number": {"bar": "missed, with an error in a change of 13% (15% among films), against a bar of 10% and 69% for predicting no change", "least_change_taken_as_resolved": "17%"}}, "failed": {"Tauc gap, between like materials": "an error in a change of 29%, against a bar of 9% and 24% for predicting no change"}}, "atoms_in_the_cell": {"Ge": 27, "In": 18, "Se": 55}, "density_g_per_cm3": 5.123, "youngs_modulus_gpa": 32.17, "mean_coordination": 3.24, "mean_bond_length_angstrom": 2.575, "formation_energy_ev_per_atom": -0.332, "bulk_modulus_gpa": 25.308, "shear_modulus_gpa": 12.487, "failures": [], "structure_from_the_learned_potential": {"cubic_cell_side_angstrom": 13.898, "positions_angstrom": {"Ge": [[5.951, 12.58, 4.202], [2.308, 10.542, 12.026], [7.907, 6.185, 6.434], [2.29, 4.918, 1.345], [6.939, 12.77, 6.411], [11.191, 8.77, 11.079], [1.557, 13.465, 10.327], [1.858, 13.36, 7.913], [0.606, 11.488, 1.57], [1.083, 5.502, 3.478], [2.735, 11.198, 4.888], [1.895, 3.408, 8.868], [6.156, 8.157, 9.501], [12.133, 3.405, 1.628], [3.319, 11.49, 7.286], [12.329, 7.931, 5.099], [12.081, 5.548, 13.867], [8.745, 1.476, 13.806], [4.129, 9.297, 4.087], [2.205, 1.265, 1.817], [12.79, 0.963, 2.102], [10.504, 8.271, 7.585], [6.339, 4.437, 12.217], [7.506, 2.348, 11.505], [7.194, 2.434, 4.608], [8.798, 12.674, 13.853], [8.975, 7.285, 12.495]], "In": [[9.299, 1.327, 8.131], [1.899, 7.535, 6.138], [8.073, 8.401, 2.469], [13.172, 6.214, 9.7], [0.237, 11.842, 4.227], [6.413, 12.644, 10.594], [10.162, 5.302, 3.826], [12.888, 1.017, 6.788], [11.106, 13.286, 11.001], [11.315, 10.153, 2.138], [3.717, 2.133, 11.955], [13.717, 10.248, 9.113], [2.996, 8.339, 0.533], [9.663, 13.588, 4.28], [4.829, 5.406, 5.174], [11.009, 3.339, 11.076], [6.379, 9.76, 12.831], [4.67, 3.699, 1.447]], "Se": [[2.832, 10.951, 0.781], [1.285, 1.849, 10.968], [1.665, 1.669, 7.01], [10.277, 11.374, 12.561], [13.649, 12.15, 11.152], [8.83, 13.109, 9.538], [10.522, 1.705, 5.807], [10.073, 5.278, 6.433], [5.657, 11.531, 8.038], [5.654, 1.333, 10.268], [8.864, 10.997, 1.927], [0.691, 7.903, 3.719], [10.504, 7.47, 2.29], [6.243, 4.787, 7.308], [1.296, 6.549, 13.854], [6.367, 12.298, 13.289], [6.948, 4.423, 0.652], [12.896, 4.301, 3.826], [4.023, 4.705, 11.907], [2.501, 9.961, 8.891], [11.04, 1.379, 12.848], [11.04, 10.313, 9.031], [11.946, 1.299, 9.3], [2.193, 4.974, 5.616], [10.597, 6.751, 9.55], [8.786, 3.409, 9.649], [11.961, 10.425, 4.685], [13.834, 8.329, 11.028], [4.164, 7.391, 2.648], [3.701, 13.181, 3.943], [0.084, 0.611, 4.189], [9.818, 3.124, 2.48], [7.91, 8.336, 7.461], [4.106, 8.727, 12.05], [4.344, 1.255, 0.416], [6.977, 7.638, 0.258], [11.082, 13.229, 2.137], [1.05, 3.08, 0.557], [4.444, 8.107, 6.161], [7.301, 0.331, 3.068], [7.578, 9.897, 10.541], [4.792, 2.973, 4.023], [13.719, 12.339, 7.154], [6.753, 1.214, 6.857], [13.176, 4.53, 11.819], [3.494, 12.678, 11.484], [6.138, 10.312, 3.303], [13.636, 4.252, 8.12], [13.61, 8.1, 7.294], [7.295, 6.295, 4.088], [7.322, 6.299, 10.915], [0.445, 13.746, 0.497], [9.051, 11.801, 6.058], [13.166, 9.919, 0.425], [9.801, 4.987, 13.052]]}}, "structure_relaxed_by_dft": {"cubic_cell_side_angstrom": 13.947, "positions_angstrom": {"Ge": [[6.041, 12.569, 4.289], [2.292, 10.549, 11.944], [7.912, 6.195, 6.445], [2.281, 4.893, 1.317], [6.939, 12.894, 6.503], [11.38, 8.788, 11.138], [1.617, 13.515, 10.284], [1.925, 13.456, 7.861], [0.555, 11.505, 1.63], [1.041, 5.497, 3.402], [2.795, 11.125, 4.896], [2.03, 3.418, 8.88], [6.144, 8.164, 9.587], [12.144, 3.314, 1.546], [3.336, 11.526, 7.319], [12.267, 7.974, 5.166], [12.064, 5.472, 13.9], [8.581, 1.517, 13.862], [4.275, 9.235, 4.236], [2.23, 1.123, 1.747], [12.875, 0.914, 2.1], [10.558, 8.333, 7.64], [6.349, 4.538, 12.2], [7.49, 2.418, 11.47], [7.242, 2.396, 4.632], [8.805, 12.691, 13.928], [9.03, 7.403, 12.664]], "In": [[9.368, 1.284, 8.152], [1.797, 7.442, 6.051], [7.962, 8.465, 2.493], [13.29, 6.243, 9.72], [0.253, 11.928, 4.367], [6.294, 12.732, 10.653], [10.206, 5.29, 3.765], [13.156, 1.746, 6.661], [11.04, 13.372, 11.14], [11.285, 10.263, 2.221], [3.739, 2.22, 11.937], [13.814, 10.441, 8.977], [2.966, 8.372, 0.553], [9.722, 13.679, 4.393], [4.816, 5.319, 5.152], [11.097, 3.177, 10.979], [6.366, 9.812, 12.869], [4.707, 3.723, 1.416]], "Se": [[2.761, 10.968, 0.75], [1.328, 1.861, 10.918], [2.581, 1.629, 7.162], [10.335, 11.385, 12.643], [13.73, 12.228, 11.094], [8.739, 13.199, 9.679], [10.354, 1.812, 5.787], [10.125, 5.365, 6.387], [5.656, 11.57, 8.063], [5.628, 1.431, 10.22], [8.8, 11.018, 1.92], [0.643, 7.885, 3.665], [10.418, 7.521, 2.306], [6.256, 4.753, 7.314], [1.304, 6.545, 13.87], [6.334, 12.347, 13.394], [7.02, 4.437, 0.585], [12.906, 4.305, 3.764], [4.023, 4.814, 11.952], [2.548, 9.965, 8.917], [10.887, 1.456, 13.015], [11.097, 10.339, 9.11], [11.926, 1.172, 9.362], [2.145, 4.885, 5.525], [10.676, 6.774, 9.571], [8.814, 3.441, 9.634], [11.974, 10.479, 4.759], [0.034, 8.43, 10.967], [4.205, 7.45, 2.672], [3.797, 13.079, 3.89], [0.229, 0.669, 4.092], [9.828, 3.091, 2.452], [7.927, 8.327, 7.52], [4.096, 8.732, 12.088], [4.415, 1.303, 0.314], [6.894, 7.67, 0.277], [11.099, 13.259, 2.209], [1.03, 3.013, 0.584], [4.353, 7.967, 6.288], [7.352, 0.262, 3.113], [7.535, 9.979, 10.565], [4.791, 2.919, 3.959], [13.738, 12.575, 7.131], [6.712, 1.261, 6.913], [13.172, 4.504, 11.852], [3.525, 12.733, 11.538], [6.505, 10.105, 4.256], [13.737, 4.256, 8.113], [13.63, 8.166, 7.3], [7.269, 6.264, 4.112], [7.423, 6.388, 10.984], [0.376, 13.701, 0.42], [9.083, 11.93, 6.223], [13.146, 9.916, 0.515], [9.824, 5.064, 13.003]]}}, "run_times": ["melt and quench on a learned NEP in LAMMPS, and an anneal on PET-MAD-S 1.6, 6 runs (100 atoms): 1,103 to 1,279 s each on 4 vCPUs (AMD EPYC).", "r²SCAN+rVV10 relaxation in VASP, 6 runs (100 atoms): 438 to 1,616 s each on 16 vCPUs (AMD EPYC, Intel Xeon).", "r²SCAN response to a field in VASP, 4 runs (100 atoms): 1,262 to 2,016 s each on 16 vCPUs (AMD EPYC, Intel Xeon).", "r²SCAN+rVV10 force constants in VASP, 4 runs (100 atoms): 427 to 740 s each on 16 vCPUs (AMD EPYC, Intel Xeon).", "r²SCAN+rVV10 elastic constants in VASP, 6 runs (100 atoms): 859 to 1,267 s each on 16 vCPUs (AMD EPYC).", "HSE06 levels in VASP, 4 runs (100 atoms): 117 to 308 s each on 16 vCPUs (AMD EPYC, Intel Xeon).", "r²SCAN optical spectrum in VASP, 4 runs (100 atoms): 350 to 540 s each on 16 vCPUs (AMD EPYC, Intel Xeon)."]}